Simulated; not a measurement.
{"formula": "Ca4MgRu", "space_group": "C2/c", "property": "electric field gradients and quadrupole couplings", "method": {"name": "r²SCAN", "program": "dft", "known_error": "In our tests on 74 crystals, none a known magnet or with a U, 83 quadrupole couplings lay typically 10% from the measured ones, but small ones can be far off, and in four salts with nearly degenerate d orbitals Fe's Mössbauer splittings were mostly 1.6 to 3 times too large."}, "notes": ["The gradients are for atoms at rest. Vzz is the tensor's principal value of largest size. A coupling is the size of eQVzz/h, for the isotope's tabulated quadrupole moment Q (Stone, IAEA, INDC(NDS)-0833, 2021). A site's number counts its element's sites in the structure's order.", "The gradients are those of the magnetic state, whose order, uneven filling of the orbitals or slight distortion can give a site a gradient or an asymmetry that the structure's symmetry forbids. Where it makes a site's atoms differ, the largest is given. An NQR line leaves out the hyperfine field of that order, which would split it.", "The remaining notes are on the crystal's structure and ground state.", "r²SCAN can give a metal moments that are too large, or that the real one lacks, and can choose the wrong order."], "caution": "Some of these results are doubtful; see the notes after them.", "values": {"sites": {"Ca1": {"Vzz_1e21_V_per_m2": -2.21, "asymmetry": 0.47, "isotope": "43Ca", "quadrupole_coupling_size_MHz": 2.18, "highest_NQR_line_MHz": 0.457}, "Ca2": {"Vzz_1e21_V_per_m2": -1.93, "asymmetry": 0.67, "isotope": "43Ca", "quadrupole_coupling_size_MHz": 1.9, "highest_NQR_line_MHz": 0.388}, "Mg": {"Vzz_1e21_V_per_m2": -0.41, "asymmetry": 0.59, "Vzz_axis": "at 61° to its shortest bond (to Ca)", "isotope": "25Mg", "quadrupole_coupling_size_MHz": 1.98, "highest_NQR_line_MHz": 0.56}, "Ru": {"Vzz_1e21_V_per_m2": -6.2, "asymmetry": 0.44, "isotope": "101Ru", "quadrupole_coupling_size_MHz": 69.0, "highest_NQR_line_MHz": 20.0}}}, "structure": {"cell": {"a": 9.413, "b": 13.952, "c": 6.042, "beta": 108.76}, "sites": [["Ca", "8f", 0.1064, 0.1666, 0.0566], ["Ca", "8f", 0.2231, 0.423, 0.3645], ["Mg", "4e", 0, 0.6228, 0.25], ["Ru", "4e", 0, 0.0007, 0.25]], "relaxed_in": "r²SCAN", "starting_structure": "a calculated one from the Alexandria database"}, "ground_state": {"method": "r²SCAN", "program": "dft", "energy_above_hull_meV_per_atom": 79, "magnetic_order": "antiferromagnetic"}, "notes_on_the_results": {"notes": ["At Mg, a coarser mesh of k-points changes the gradient by 6%.", "At Ca1, Ca2 and Ru, a coarser mesh of k-points may change the gradient by up to a quarter, or by 0.04 × 10²¹ V/m² where it is small.", "The remaining notes are on the crystal's structure and ground state.", "The ground state leaves out spin–orbit coupling, which is strong on Ru, and can change or remove the moments, and with them the order and any gap."]}, "run_times": {"this_property": ["r²SCAN single point with electric field gradients, 2 runs (24 atoms, spin-polarised): 7.3 min (144 k-points) and 9.8 min (264 k-points) on 16 vCPUs (Intel Xeon)."]}}